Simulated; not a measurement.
{"formula": "BaYAgSe3", "space_group": "Cmcm", "property": "band gap under pressure", "method": {"name": "r²SCAN+rVV10, from cells of slightly less and more volume with the shape and atoms relaxed, at 0 K", "program": "dft", "known_error": "In our tests of r²SCAN on nine mostly stiff crystals without moments, the gap's dE/d ln V was on average 1.0 eV from the measured one and its dE/dP 7 meV per GPa, though a soft crystal's error per GPa can be many times that."}, "notes": ["The remaining notes are on the crystal's structure and ground state.", "r²SCAN+rVV10 puts Cu's and Ag's filled d levels too high, so such a compound's gap is typically 0.6 to 1.1 eV too narrow, and can close."], "caution": "Some of these results are doubtful; see the notes after them.", "structure": {"cell": {"a": 4.253, "b": 14.098, "c": 10.678}, "sites": [["Ag", "4c", 0, 0.4682, 0.25], ["Ba", "4c", 0, 0.7503, 0.25], ["Y", "4a", 0, 0, 0], ["Se", "4c", 0, 0.0787, 0.25], ["Se", "8f", 0, 0.3629, 0.0494]], "relaxed_in": "r²SCAN+rVV10", "starting_structure": "a measured one from the Crystallography Open Database"}, "values": {"gap_slope_with_pressure_meV_per_GPa": -31.2, "gap_slope_with_log_volume_eV": 1.57, "least_direct_gap_slope_with_log_volume_eV": 0.48, "hydrostatic_bulk_modulus_GPa": 50.4}, "ground_state": {"method": "r²SCAN+rVV10", "program": "dft", "energy_above_hull_meV_per_atom": 0, "band_gap_eV": 1.61, "magnetic_order": "none"}, "notes_on_the_results": {"notes": ["With 2% less and more volume (steps of 0.02 in ln V), and the shape and atoms relaxed, the pressure changes by +1.05 and −0.96 GPa, which is a bulk modulus of 50.4 GPa. Each 1% of volume changes a by 0.27%, b by 0.42% and c by 0.32%.", "The r²SCAN+rVV10 gap changes by −33 meV when squeezed and by +30 meV when stretched, so dE/d ln V is 1.57 eV and dE/dP is −31.2 meV per GPa.", "The least direct gap changes by −11 meV when squeezed and by +9 meV when stretched, so its dE/d ln V is 0.48 eV and its dE/dP is −9.6 meV per GPa.", "A slope of under 1 eV in the volume is within the method's error, so even its sign is unsure."]}, "run_times": {"this_property": ["r²SCAN+rVV10 relaxation in a fixed cell, 6 runs (12 atoms, 144 k-points): from 12 s (2 steps) to 21 s (3 steps) on 16 vCPUs (AMD EPYC), summing to 1.8 min.", "r²SCAN+rVV10 single point with band energies, 3 runs (12 atoms, 48 k-points, bands at 54 k-points): 7 to 10 s each on 16 vCPUs (AMD EPYC), summing to 26 s.", "Together these used 35 vCPU-minutes."]}}